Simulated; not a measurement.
{"film": "amorphous In–Ga–Zn oxide (In:Ga:Zn = 5:1:3)", "defect": "an oxygen vacancy", "method": "Plane-wave PAW DFT in VASP 6.6.1, with the potentials In_d, Ga_d_GW, Zn, O and H, at 450 eV, in a periodic amorphous cell of about 72 metal atoms, made self-consistent at the one k-point (¼, ¼, ¼). Each run begins with a rough one in PBEsol, which in a charged cell gives a BRMIX warning, as it starts from neutral atoms. Every run is a single point at a structure that r²SCAN relaxed in our DFT code, in a cell that a learned potential had quenched. A defect's structure is a minimum from a search about one site. It needn't be the lowest there, nor its charge the stable one. The cell has one defect for about 100 O, and a uniform background cancels any charge. Its O are matched to the perfect film's by the least movement, which also names any vacant site, and a distance from the defect is from the nearest of that site and its H. r²SCAN and LAK are meta-GGAs, and HSE06 is a screened hybrid. A quadrupole coupling, as NMR sees it, is C_Q = eQV_zz/h, where V_zz is the largest principal value in size of the electric field gradient at the nucleus, with the atoms at rest and no spin. η is that tensor's asymmetry, from 0 to 1, and near 1 the sign of C_Q means little. Q is 2.85783 for ²H, −25.58 for ¹⁷O, 772 for ¹¹⁵In, 107 for ⁷¹Ga and 122 for ⁶⁷Zn, in mb (Pyykkö, Mol. Phys. 116, 1328, 2018), the last good to 8%. The cores are frozen, so their polarisation is left out. The atoms described are any H, any hydroxyl's O, the nearest metal to any H on metal and, where electrons are trapped, the nearby metal or pair of metals whose spheres gain most s electrons in r²SCAN. Beside an H, those must also match the metals that hold the electrons in our DFT code. If that leaves no O or no metal, the most changed one is added, which is that within 4 Å whose 1s level the defect moves most, up or down. In, Ga and Zn count as bonded to O within 2.65, 2.35 and 2.5 Å, and to H within 2.45, 2.2 and 2.25, and H to O within 1.3.", "film's_making": "The film is modelled by 6 cubic, periodic and stoichiometric cells of 168 atoms, with no surface and no hydrogen of their own. A learned potential cooled each from a melt, at 10 K/ps from 1,900 to 700 K, at no pressure. 2 more of this film's cells were dropped for beginning to crystallise. r²SCAN relaxed the cells to zero pressure, though a cube keeps a shear stress of about 1 GPa, and aged them: it put a vacancy (neutral, and +2) or a proton at each O, or a hydride beside each metal atom, relaxed, undid that and relaxed again, and kept any form that was over 0.04 eV lower with no O–O or metal–metal bond. A wider search can still find lower ones. A sputtered or ALD film isn't made so, and its structure may differ.", "known_errors": "Against PySCF's r²SCAN with all electrons in 11 small molecules, the gradients at In, Ga and Zn were on average 10 to 12% too small with the usual potentials, and 2 to 4% with semicore ones, which free the next s and p shells. With either they were about 4% too small at O, and 3% too large at H. In four cells of amorphous InGaZnO₄, semicore potentials raised In's by 10%, Ga's by 9% and Zn's by 4%. No value here is corrected for that. In five defects' cells with the usual potentials, a cutoff of 600 eV or four k-points moved an element's in r²SCAN by under 1% on average. No larger cell was tried, and no second code has repeated a film.", "lab_check": "Against seven measured couplings of Zn, Ga and O in crystalline oxides and hydroxides, r²SCAN's median miss was 20%, which misses our bar of 15%, LAK's 20% and HSE06's 18%. r²SCAN's were 20 to 26% too small at three Ga, 43% at the one Zn, and up to 17% too large at three O. With semicore potentials, which we tried afterwards, its median miss was 18%. We found none at In or H, or in a film.", "series": "Quadrupole couplings: oxygen vacancies in amorphous In–Ga–Zn oxide (In:Ga:Zn = 5:1:3)", "cell": {"name": "cell 2, site 94", "atoms_with_no_defect": "In40 Ga8 Zn24 O96", "side_Å": 12.97, "film's_density_g/cm³": 6.31}, "charge": "0", "metals_about_the_vacant_site_in_the_perfect_film": "In3", "atoms_within_4_Å_of_the_defect_or_described_below,_by_their_numbers_in_this_cell,_xyz_in_Å": "the vacant site: 0.00 0.00 0.00; In 4: 0.84 -1.82 0.04; Zn 62: 0.50 -0.01 2.19; O 165: -1.93 1.11 -0.80; In 6: -0.07 1.31 -1.99; In 33: -2.40 -0.52 0.58; O 96: -1.43 -2.20 -0.40; In 9: -1.29 2.55 0.73; O 164: 0.34 2.98 -0.62; O 87: 0.64 -1.92 2.30; O 77: -2.10 1.11 1.95; O 160: -0.84 -0.44 -3.00; O 102: 0.75 -2.59 -2.12; O 113: 3.29 0.98 -0.55; O 136: 3.16 -1.85 0.52; O 81: 2.60 0.30 2.64; O 155: -2.41 -1.78 2.22; O 140: 1.79 1.60 -2.94; Zn 53: -1.92 -2.20 -2.50", "about_this_form": ["This form is a minimum in r²SCAN, but not in HSE06. Relaxing it in HSE06 in our DFT code led to another structure, with a move of 1.4 Å and a formation energy about 0.8 eV lower. All values here, HSE06's included, are at r²SCAN's structure.", "In r²SCAN this form's highest filled level lies over the conduction edge or within 0.3 eV of it, so in a larger cell the band may take its electrons.", "The perfect film here is a lower form of the cell, to which the search for this defect led."], "nuclei": [{"nucleus": "¹⁷O of atom 155", "is": "the most changed O within 4 Å", "neighbours_(and_how_many_O_each_metal_has)": "Zn at 1.88 Å (4 O), Zn at 1.91 Å (4 O), In at 2.07 Å (5 O)", "from_the_defect_Å": 3.73, "in_the_perfect_film": "Zn at 1.94 Å (4 O), Zn at 1.98 Å (4 O), Zn at 2.01 Å (4 O), In at 2.28 Å (6 O)", "moved_from_there_Å": 0.25, "in_the_perfect_film_in_r²SCAN": {"C_Q_MHz": 3.6, "η": 0.34}, "C_Q_MHz": {"r²SCAN": 4.36, "LAK": 4.0, "HSE06": 4.55}, "η": {"r²SCAN": 0.74, "LAK": 0.73, "HSE06": 0.75}}, {"nucleus": "¹¹⁵In of atom 4", "is": "a metal with a share of the trapped electrons", "neighbours": "O at 2.12, 2.27, 2.29, 2.34 and 2.36 Å; nearest metal Zn at 2.84 Å", "from_the_defect_Å": 2.01, "in_the_perfect_film": "O at 2.06, 2.12, 2.22, 2.24, 2.28 and 2.48 Å; nearest metal In at 3.06 Å", "moved_from_there_Å": 0.1, "s_electrons_gained_in_r²SCAN": 0.09, "in_the_perfect_film_in_r²SCAN": {"C_Q_MHz": -297, "η": 0.47}, "C_Q_MHz": {"r²SCAN": -174, "LAK": -186, "HSE06": -189}, "η": {"r²SCAN": 0.76, "LAK": 0.71, "HSE06": 0.74}}], "other_atoms_within_4_Å": {"columns": "the atom (and its neighbours), its distance from the defect in Å, C_Q in MHz in the perfect film in r²SCAN, the same here in r²SCAN, LAK and HSE06, and η here in r²SCAN", "rows": ["Zn 62 (3 O, was 4 O) 2.25 40.5 -23.5 -23.3 -24.0 0.54", "O 165 (In3Zn) 2.36 2.14 1.89 1.80 1.90 0.15", "In 6 (5 O, was 6 O) 2.38 96 249 243 261 0.37", "In 33 (5 O, was 6 O) 2.52 149 158 158 168 0.89", "O 96 (In2Zn2, was In3Zn2) 2.65 2.85 -1.36 -1.40 1.58 0.99", "In 9 (5 O) 2.95 260 249 245 263 0.80", "O 164 (In3) 3.06 3.88 3.76 3.46 3.98 0.65", "O 87 (In3Zn) 3.06 2.89 2.79 2.61 2.83 0.85", "O 77 (In2Zn2) 3.07 2.23 2.65 2.43 2.74 0.42", "O 160 (In2Zn2) 3.15 2.69 3.08 2.90 3.24 0.34", "O 102 (In3Zn) 3.43 1.46 1.34 1.19 1.44 0.86", "O 113 (In3) 3.47 5.02 4.61 4.28 4.94 0.25", "O 136 (In4) 3.70 3.61 4.09 3.85 4.30 0.43", "O 81 (In3Zn, was In3) 3.72 5.52 -2.90 -2.75 -3.16 0.33", "O 140 (In3) 3.80 6.81 6.60 6.09 6.93 0.21", "Zn 53 (5 O) 3.84 12.8 14.1 14.6 14.5 0.46"]}, "run_times": ["r²SCAN ground state, with core levels and field gradients, in VASP, 2 runs (167 to 168 atoms): 507 to 741 s each on 16 vCPUs (Intel Xeon).", "LAK ground state, with core levels and field gradients, in VASP (167 atoms): 673 s on 16 vCPUs (Intel Xeon).", "HSE06 ground state, with core levels and field gradients, in VASP (167 atoms): 2,988 s on 16 vCPUs (Intel Xeon)."]}